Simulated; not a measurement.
{"material": "amorphous SiO₂/largely crystalline HfO₂ with an oxide layer of 50% Dy and 50% Pa", "family": "dipole layers between amorphous silica and largely crystalline hafnia", "design": {"dopant": "Dy", "codopant": "Pa", "share": 50}, "added_cations_1e14_per_cm2": {"Dy": 3.63, "Pa": 3.63}, "method": "Learned potentials made this structure. NEP89 quenched the two films, and PET-MAD relaxed them, and then, with every mass set to 25 u, melted the middle of the stack at 5000 K, held it at 3200 K for 4.5 ps, cooled it to 1400 K in 9 ps and then to 100 K, and relaxed it. r²SCAN in our DFT code at 500 eV (PAW, Γ point, dipole correction) then relaxed it for up to 12 steps, towards 0.12 eV/Å. Atoms tagged 0 stayed where the potentials put them, and those tagged 2 moved as one body. The undoped stacks' and crystalline oxides' values were calculated beforehand in our DFT code, with the same PAW files. A threshold shift is the vacuum step of a blank, which is the same stack with a layer of HfO₂, less this stack's. The learned potential is poor for open 4f shells, so it melted Y in place of Dy, and only the DFT relaxation tells the two apart. There Dy is trivalent, with its 4f electrons held in the core, so their levels are left out of the gap.", "check_against_measurements": "This method missed its check: for six elements, differences between mean shifts were 0.32 V off, where 0.25 was allowed and predicting no change gives 0.44. That supports a large change's direction, and not its size. The other quantities are unchecked. Measured with Dy alone, in other stacks: about −0.25 V from a 1 nm cap, of which an unknown share reached the interface (Van Elshocht et al., Journal of Vacuum Science and Technology B 27, 209, 2009). No measured shift was compared for Pa.", "limits": "There is no silicon channel, gate metal or fixed charge, and the layer was put at the interface by hand. The potentials have no explicit long-range electrostatics. PET-MAD's energies favour large dipoles more than r²SCAN's do, so it probably exaggerates differences between layers. The slab's free faces can set its gap. The melt's height is fixed by an assumed volume for each oxide, which the added thickness mostly repeats.", "note": "This is one small glass. Its step scatters from glass to glass by 0.6 to 1.2 V, depending on the layer, so only the mean of many is a prediction. A state's shares are as our DFT code divides it among the atoms, and another division would give other shares.", "caution": "Some of these results are doubtful; see the notes after them.", "zero_of_the_shifts": "The blank only adds HfO₂ to HfO₂, which should shift nothing, yet its vacuum step lies 0.26 ± 0.05 V from that of the stack with no layer, for an unknown cause. So the zero of these shifts is unsure by about that much, and those from the blank were mostly more negative than the measured ones. This layer's mean shift is negative from the blank and positive from the stack with no layer, so the calculation doesn't show which way it moves a threshold.", "threshold_shift_of_all_cells_V": {"mean": -0.192, "standard_error": 0.068, "cells": 128, "mean_from_the_stack_with_no_layer": 0.073}, "r2SCAN": {"vacuum_step_hafnia_less_silica_eV": 0.065, "slab_gap_eV": 2.054, "highest_filled_state_shares": {"O": 0.96, "Si": 0.0, "Hf": 0.04, "Pa": 0.0, "Dy": 0.0}, "lowest_empty_state_shares": {"O": 0.09, "Si": 0.0, "Hf": 0.0, "Pa": 0.91, "Dy": 0.0}, "threshold_shift_V": -1.742, "largest_force_left_eV_per_angstrom": 0.101, "dopants": {"Dy": {"effective_coordination_number": 5.21, "oxygen_bond_angstrom": 2.257, "share_of_its_oxygens_on_Si": 0.53, "share_of_its_oxygens_on_Hf": 0.37}, "Pa": {"effective_coordination_number": 4.94, "oxygen_bond_angstrom": 2.144, "share_of_its_oxygens_on_Si": 0.52, "share_of_its_oxygens_on_Hf": 0.38}}, "Si_O_Si_bridges": 38, "oxygens_on_one_Si": 19, "O_O_bonds": 0}, "structure_from_the_learned_potentials": {"cell_angstrom": [10.5, 10.5, 30.0], "elements": "O O O O Si O O Si Si Si O O Si O O O O Si Si O O O O O Si Si O Si O O O O O Si Si Si O Si Si Si Si O O O O O O Si O O O O O O O O O O Si Si Si O O Si O O Si O O O Si O O O Hf O O Hf O O O Hf O O Hf O Hf Hf O O O O Hf Hf Hf O O O Hf Hf O O O O O O O Hf Hf Hf Hf O O Hf Hf O O O O Hf O O Hf Hf O Hf O Hf O O O Hf O O O O O O Hf O O O O O Pa O Dy Pa O O O O O Dy O Dy Pa O Dy O Pa O O O O O O O", "tags": "010010111110011101101110100110101000000001110010011010100001000001101110212112121222212221121112211222222211111112221111121121121212121222221211111111111111111111111111", "positions_angstrom": [[6.782, 2.084, 7.732], [9.09, 8.678, 10.765], [2.41, 1.189, 8.53], [6.141, 0.869, 5.493], [10.425, 4.927, 13.92], [6.708, 7.78, 6.761], [0.696, 5.962, 12.94], [5.556, 0.988, 14.266], [10.105, 4.71, 9.96], [6.149, 3.856, 14.316], [1.453, 8.255, 11.837], [4.824, 8.987, 5.614], [7.979, 6.825, 7.179], [9.253, 5.696, 14.731], [4.886, 6.072, 10.113], [1.055, 4.374, 14.948], [10.348, 5.186, 8.414], [2.606, 9.163, 11.027], [9.317, 7.465, 9.867], [9.706, 1.882, 8.135], [5.375, 0.977, 12.643], [7.194, 4.068, 18.685], [7.169, 4.391, 13.122], [5.014, 4.557, 7.93], [6.697, 0.953, 11.676], [10.426, 5.354, 6.799], [1.465, 5.712, 6.347], [8.305, 3.681, 12.176], [2.197, 9.184, 9.492], [2.702, 5.34, 8.625], [8.674, 4.266, 10.666], [10.083, 3.88, 6.243], [6.44, 10.292, 14.933], [9.359, 0.531, 8.969], [7.016, 2.098, 6.12], [4.957, 0.007, 6.221], [5.346, 5.989, 5.671], [6.513, 0.741, 8.589], [1.21, 9.049, 8.253], [5.143, 7.518, 6.281], [9.977, 2.309, 6.588], [10.115, 6.291, 10.519], [2.163, 2.683, 12.424], [7.738, 2.182, 11.909], [9.336, 6.486, 6.304], [7.905, 10.429, 8.608], [2.499, 0.148, 11.601], [2.366, 6.455, 7.498], [0.948, 1.643, 6.254], [3.166, 6.168, 11.969], [6.132, 0.988, 10.15], [7.331, 5.355, 7.368], [6.362, 4.537, 15.798], [8.602, 1.874, 5.78], [3.876, 3.548, 10.086], [1.222, 7.476, 8.043], [6.362, 3.542, 5.719], [3.753, 7.246, 7.144], [2.174, 0.802, 6.934], [4.556, 6.916, 11.496], [5.979, 4.816, 6.649], [10.334, 9.829, 8.528], [5.356, 10.391, 7.818], [4.13, 4.898, 9.246], [1.809, 9.721, 6.905], [5.768, 7.137, 12.52], [1.97, 6.924, 12.768], [3.577, 0.885, 6.113], [9.796, 0.753, 10.546], [4.052, 8.464, 11.164], [0.435, 0.343, 15.591], [8.545, 7.534, 8.499], [7.587, 5.609, 22.681], [4.647, 3.705, 13.882], [2.335, 6.728, 22.977], [2.327, 6.328, 20.985], [9.289, 6.615, 20.738], [9.337, 1.477, 22.979], [6.77, 7.407, 15.898], [7.585, 8.136, 22.489], [5.774, 1.941, 16.945], [4.085, 4.145, 24.077], [4.077, 2.888, 22.494], [5.835, 8.101, 24.44], [2.335, 1.48, 22.979], [3.643, 7.812, 19.095], [5.837, 6.727, 22.972], [4.084, 9.394, 24.075], [2.338, 5.294, 24.507], [9.355, 7.513, 17.083], [7.953, 9.107, 19.701], [0.582, 8.135, 22.491], [7.539, 0.421, 20.049], [9.382, 7.91, 19.044], [0.818, 0.753, 19.774], [5.838, 5.293, 24.501], [0.583, 2.886, 22.496], [9.333, 0.396, 15.716], [4.313, 0.523, 17.513], [5.836, 1.478, 22.977], [9.336, 2.85, 24.449], [2.333, 8.102, 24.447], [5.835, 0.042, 24.504], [2.336, 0.044, 24.505], [4.085, 0.363, 22.685], [7.585, 2.885, 22.493], [3.443, 4.0, 16.514], [7.591, 5.371, 20.236], [9.159, 3.087, 18.449], [0.627, 5.456, 20.355], [4.126, 2.322, 20.428], [3.89, 2.285, 18.472], [1.41, 1.601, 15.765], [0.585, 9.39, 24.076], [7.586, 9.39, 24.074], [9.336, 0.04, 24.506], [2.602, 10.493, 18.658], [2.31, 1.572, 20.867], [5.724, 10.128, 18.486], [7.67, 1.372, 16.306], [5.82, 1.345, 20.8], [7.586, 0.36, 22.687], [4.066, 6.035, 20.01], [5.164, 3.829, 17.709], [9.335, 8.099, 24.443], [2.031, 8.575, 18.092], [9.978, 4.836, 17.611], [7.587, 4.144, 24.074], [4.802, 4.095, 19.916], [9.334, 5.293, 24.503], [0.392, 2.121, 18.503], [0.586, 4.142, 24.08], [0.739, 6.9, 18.974], [5.834, 2.853, 24.445], [7.51, 10.155, 12.226], [0.586, 0.359, 22.686], [0.588, 5.608, 22.687], [2.334, 2.852, 24.451], [9.338, 6.726, 22.974], [4.077, 8.137, 22.491], [9.403, 4.184, 20.178], [4.085, 5.611, 22.686], [9.122, 8.541, 13.552], [9.368, 1.074, 20.689], [9.776, 9.962, 12.386], [0.749, 10.399, 13.979], [2.746, 9.459, 14.837], [2.295, 2.165, 10.55], [5.885, 6.406, 20.815], [1.154, 9.568, 16.365], [2.604, 7.558, 14.072], [4.884, 5.83, 18.072], [7.614, 6.645, 18.686], [5.523, 7.981, 17.792], [2.163, 6.925, 16.772], [6.966, 8.337, 13.866], [1.646, 5.04, 17.103], [0.736, 3.667, 10.292], [2.751, 2.891, 14.55], [8.568, 3.058, 16.471], [8.182, 5.876, 16.555], [4.08, 0.934, 14.956], [9.701, 3.753, 13.022], [6.642, 2.23, 14.539], [2.074, 4.595, 19.177], [8.067, 1.282, 18.32], [3.882, 9.146, 16.701], [0.313, 9.402, 19.12]]}, "structure_after_r2SCAN": {"cell_angstrom": [10.5, 10.5, 30.0], "elements": "O O O O Si O O Si Si Si O O Si O O O O Si Si O O O O O Si Si O Si O O O O O Si Si Si O Si Si Si Si O O O O O O Si O O O O O O O O O O Si Si Si O O Si O O Si O O O Si O O O Hf O O Hf O O O Hf O O Hf O Hf Hf O O O O Hf Hf Hf O O O Hf Hf O O O O O O O Hf Hf Hf Hf O O Hf Hf O O O O Hf O O Hf Hf O Hf O Hf O O O Hf O O O O O O Hf O O O O O Pa O Dy Pa O O O O O Dy O Dy Pa O Dy O Pa O O O O O O O", "tags": "010010111110011101101110100110101000000001110010011010100001000001101110212112121222212221121112211222222211111112221111121121121212121222221211111111111111111111111111", "positions_angstrom": [[6.782, 2.084, 7.732], [8.887, 8.635, 10.831], [2.41, 1.189, 8.53], [6.141, 0.869, 5.493], [10.203, 5.245, 13.886], [6.708, 7.78, 6.761], [0.543, 6.304, 12.982], [5.373, 1.343, 14.166], [10.069, 4.752, 9.946], [5.963, 4.203, 14.126], [1.34, 8.418, 11.713], [4.824, 8.987, 5.614], [7.979, 6.825, 7.179], [8.975, 5.997, 14.61], [4.824, 6.076, 10.156], [0.815, 4.703, 14.933], [10.348, 5.186, 8.414], [2.59, 9.255, 10.981], [9.241, 7.471, 9.905], [9.706, 1.882, 8.135], [5.266, 1.258, 12.539], [7.025, 4.58, 18.45], [6.996, 4.634, 12.9], [5.014, 4.557, 7.93], [6.626, 1.145, 11.649], [10.426, 5.354, 6.799], [1.465, 5.712, 6.347], [8.181, 3.885, 12.074], [2.234, 9.253, 9.438], [2.702, 5.34, 8.625], [8.572, 4.392, 10.545], [10.083, 3.88, 6.243], [6.216, 10.634, 14.849], [9.359, 0.531, 8.969], [7.016, 2.098, 6.12], [4.957, 0.007, 6.221], [5.346, 5.989, 5.671], [6.513, 0.741, 8.589], [1.21, 9.049, 8.253], [5.143, 7.518, 6.281], [9.977, 2.309, 6.588], [10.139, 6.337, 10.502], [2.112, 2.759, 12.378], [7.702, 2.346, 11.86], [9.336, 6.486, 6.304], [7.905, 10.429, 8.608], [2.546, 0.234, 11.573], [2.366, 6.455, 7.498], [0.948, 1.643, 6.254], [3.01, 6.292, 11.96], [6.114, 1.07, 10.114], [7.331, 5.355, 7.368], [6.148, 4.946, 15.578], [8.602, 1.874, 5.78], [3.872, 3.539, 10.068], [1.222, 7.476, 8.043], [6.362, 3.542, 5.719], [3.753, 7.246, 7.144], [2.174, 0.802, 6.934], [4.456, 6.962, 11.509], [5.979, 4.816, 6.649], [10.334, 9.829, 8.528], [5.356, 10.391, 7.818], [4.13, 4.898, 9.246], [1.809, 9.721, 6.905], [5.628, 7.214, 12.566], [1.868, 7.167, 12.722], [3.577, 0.885, 6.113], [9.756, 0.77, 10.539], [4.003, 8.505, 11.108], [0.228, 0.659, 15.477], [8.545, 7.534, 8.499], [7.408, 6.134, 22.452], [4.459, 4.048, 13.701], [2.156, 7.253, 22.748], [2.143, 6.746, 20.759], [9.137, 7.089, 20.504], [9.158, 2.002, 22.75], [6.578, 7.78, 15.863], [7.405, 8.66, 22.26], [5.569, 2.404, 16.744], [3.906, 4.669, 23.848], [3.898, 3.413, 22.265], [5.656, 8.626, 24.211], [2.155, 2.004, 22.75], [3.528, 8.302, 18.992], [5.658, 7.252, 22.743], [3.905, 9.918, 23.846], [2.158, 5.819, 24.278], [9.218, 7.831, 16.869], [7.775, 9.569, 19.296], [0.403, 8.66, 22.262], [7.322, 0.834, 19.883], [9.235, 8.337, 18.795], [0.633, 1.172, 19.634], [5.659, 5.818, 24.272], [0.404, 3.41, 22.267], [9.137, 0.789, 15.609], [4.142, 0.986, 17.357], [5.657, 2.002, 22.748], [9.157, 3.374, 24.22], [2.154, 8.626, 24.218], [5.656, 0.566, 24.275], [2.157, 0.568, 24.276], [3.906, 0.887, 22.456], [7.406, 3.41, 22.264], [3.183, 4.494, 16.382], [7.419, 5.821, 20.058], [8.998, 3.492, 18.335], [0.436, 5.873, 20.199], [3.939, 2.801, 20.231], [3.726, 2.758, 18.284], [1.274, 1.86, 15.538], [0.406, 9.915, 23.847], [7.407, 9.914, 23.845], [9.157, 0.565, 24.276], [2.423, 10.964, 18.492], [2.119, 2.071, 20.652], [5.539, 10.647, 18.386], [7.485, 1.82, 16.19], [5.653, 1.863, 20.589], [7.407, 0.885, 22.458], [3.934, 6.517, 19.878], [4.93, 4.31, 17.507], [9.155, 8.623, 24.214], [1.919, 9.033, 17.996], [9.797, 5.228, 17.482], [7.408, 4.668, 23.845], [4.625, 4.584, 19.738], [9.155, 5.817, 24.274], [0.166, 2.449, 18.298], [0.407, 4.666, 23.851], [0.625, 7.275, 18.717], [5.655, 3.377, 24.216], [7.383, 10.333, 12.219], [0.407, 0.883, 22.457], [0.408, 6.132, 22.458], [2.155, 3.377, 24.222], [9.158, 7.251, 22.745], [3.898, 8.662, 22.262], [9.186, 4.625, 20.044], [3.905, 6.136, 22.457], [8.878, 8.735, 13.608], [9.162, 1.54, 20.473], [9.616, 10.012, 12.367], [0.511, 10.606, 13.878], [2.579, 9.823, 14.776], [2.262, 2.211, 10.54], [5.747, 6.947, 20.592], [0.944, 9.912, 16.272], [2.583, 7.936, 13.908], [4.676, 6.308, 17.912], [7.454, 7.09, 18.505], [5.453, 8.462, 17.768], [2.064, 7.486, 16.576], [6.702, 8.618, 13.85], [1.441, 5.654, 17.002], [0.648, 3.664, 10.308], [2.566, 3.293, 14.493], [8.38, 3.494, 16.324], [7.962, 6.204, 16.463], [3.888, 1.324, 14.821], [9.56, 4.063, 12.935], [6.465, 2.589, 14.389], [1.744, 4.92, 18.975], [7.814, 1.768, 18.193], [3.751, 9.59, 16.601], [0.181, 9.789, 19.016]]}, "notes_on_the_results": {"known_limit": "Where our DFT code holds a lanthanide's 4f shell in the core, it uses pslibrary's PAW files with an added f projector. That projector was set by agreement with VASP, so a repeat in VASP isn't wholly independent. "}, "run_times": ["melt and quench of 2 cells with the learned potential PET-MAD, 64 runs (168 atoms): 2,068 to 5,717 s each on 4 vCPUs (AMD EPYC, Intel Xeon).", "r²SCAN relaxation in our DFT code, 128 runs (168 atoms): 324 to 1,745 s each on 16 vCPUs (AMD EPYC, Intel Xeon).", "HSE06 single point in our DFT code, 4 runs (168 atoms): 558 to 1,203 s each on 16 vCPUs (AMD EPYC, Intel Xeon)."]}